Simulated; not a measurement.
{"formula": "SrMgP3O2N5", "space_group": "P2_1/c", "property": "lattice thermal conductivity", "of": {"temperature_K": 300}, "method": {"name": "the phonons' Boltzmann equation with three-phonon, four-phonon and isotope scattering, and wave-like tunnelling between branches, on forces from r²SCAN", "program": "The DFT code, phono3py 4.13 and FourPhonon 1.3, with our own scripts for the force constants", "known_error": "In our test of r²SCAN near 300 K on 44 crystals that are bonded in three dimensions, it lay typically 13% above single crystals' measured values and 50% above polycrystals', and one in ten was off by a factor of 2."}, "notes": ["The crystal is taken as perfectly ordered, and any mixing of its elements on one kind of site, as in a solid solution, would usually lower the conductivity, and greatly if their masses differ widely.", "The conductivity is a mean over directions, for the perfect lattice as it is at 0 K, whether or not that survives to this temperature.", "The force constants were fitted to the forces in 70 randomly displaced supercells, with Born charges found by perturbation theory with r²SCAN.", "The strongest bonds set the cubic forces' share, which says little of a loosely held atom.", "The carriers' medians are weighted by the heat that each mode carries, and that of the free path needn't be the product of the other two. These medians follow whichever modes still carry the heat, so more scattering can raise them.", "Branches are counted from the lowest at each wavevector.", "The phonons' mesh has 105 wavevectors, and a listed mode's share of the heat is that of all its equivalent wavevectors together. The modes nearest Γ also stand for the longer waves that the mesh misses, so their shares, and those of the lowest frequencies, depend on the mesh.", "Tunnelling between branches is in the conductivity, and is left out of the shares of the heat and of the medians.", "Wavevectors q are in the reciprocal axes of the conventional cell.", "The remaining notes are on the crystal's structure and ground state.", "The gap in r²SCAN is typically 20 to 30% too narrow, by our tests."], "structure": {"cell": {"a": 6.942, "b": 6.622, "c": 13.954, "beta": 118.42}, "sites": [["Sr", "4e", 0.0188, 0.2457, 0.3935], ["Mg", "4e", 0.4797, 0.0065, 0.115], ["P", "4e", 0.2242, 0.2406, 0.7102], ["P", "4e", 0.2408, 0.7245, 0.9116], ["P", "4e", 0.4366, 0.5172, 0.1195], ["O", "4e", 0.2125, 0.0917, 0.1298], ["O", "4e", 0.2788, 0.55, 0.4502], ["N", "4e", 0.0142, 0.6997, 0.7992], ["N", "4e", 0.2295, 0.5822, 0.0029], ["N", "4e", 0.3243, 0.0239, 0.6971], ["N", "4e", 0.3911, 0.2046, 0.3381], ["N", "4e", 0.4478, 0.6889, 0.8898]], "relaxed_in": "r²SCAN", "starting_structure": "a calculated one from the Materials Project"}, "values": {"conductivity_W_per_m_K": 3.9, "conductivity_by_axis_W_per_m_K": {"a": 3.8, "b": 4.3, "c": 3.1}, "principal_conductivities_W_per_m_K": [3.0, 4.3, 4.5], "isotopically_pure_conductivity_W_per_m_K": 4.0, "conductivity_in_100_nm_grains_W_per_m_K": 2.8, "conductivity_by_axis_within_one_100_nm_grain_W_per_m_K": {"a": 2.9, "b": 2.7, "c": 2.3}, "frequency_below_which_heat_is_carried_in_100_nm_grains_cm-1": {"50%": 76, "90%": 365}, "percent_of_heat_by_the_lowest_three_branches_in_100_nm_grains": 55, "lattice_thermal_diffusivity_mm2_per_s": 1.8, "isochoric_heat_capacity_MJ_per_m3_K": 2.14, "heat_carriers": {"median_free_path_nm": 40, "median_speed_km_per_s": 3.8, "median_lifetime_ps": 8.9, "percent_of_heat_capacity_that_carries_half_the_heat": 0.41}, "frequency_below_which_heat_is_carried_cm-1": {"50%": 60, "90%": 273}, "percent_of_heat_by_frequency_cm-1": {"0 to 50": 26, "50 to 100": 50, "100 to 150": 6, "150 to 200": 4, "200 to 250": 3, "250 to 300": 2, "300 to 350": 2, "350 to 400": 1, "400 to 450": 1, "over 450": 5}, "percent_of_heat_by_branch": {"1": 22, "2": 32, "3": 15, "4": 3, "5": 4, "6": 1, "7 to 144": 25}, "modes_that_carry_the_most_heat": [{"branch": 2, "at": "q = (0, 1/7, 0)", "equivalent_wavevectors": 2, "frequency_cm-1": 36, "speed_km_per_s": 4.7, "lifetime_ps": 63, "percent_of_heat": 8.1}, {"branch": 3, "at": "q = (0, 1/7, 0)", "equivalent_wavevectors": 2, "frequency_cm-1": 53, "speed_km_per_s": 6.8, "lifetime_ps": 21, "percent_of_heat": 5.8}, {"branch": 2, "at": "q = (0, 0, 1/3)", "equivalent_wavevectors": 2, "frequency_cm-1": 43, "speed_km_per_s": 4.5, "lifetime_ps": 30, "percent_of_heat": 5.0}, {"branch": 2, "at": "q = (1/5, 1/7, 0)", "equivalent_wavevectors": 4, "frequency_cm-1": 57, "speed_km_per_s": 4.1, "lifetime_ps": 14, "percent_of_heat": 3.4}, {"branch": 2, "at": "q = (0, 1/7, 1/3)", "equivalent_wavevectors": 4, "frequency_cm-1": 52, "speed_km_per_s": 3.9, "lifetime_ps": 16, "percent_of_heat": 3.2}, {"branch": 1, "at": "q = (1/5, 0, −1/3)", "equivalent_wavevectors": 2, "frequency_cm-1": 41, "speed_km_per_s": 4.0, "lifetime_ps": 24, "percent_of_heat": 3.2}, {"branch": 3, "at": "q = (0, 0, 1/3)", "equivalent_wavevectors": 2, "frequency_cm-1": 60, "speed_km_per_s": 5.8, "lifetime_ps": 11, "percent_of_heat": 3.0}, {"branch": 2, "at": "q = (1/5, 1/7, −1/3)", "equivalent_wavevectors": 4, "frequency_cm-1": 51, "speed_km_per_s": 3.7, "lifetime_ps": 16, "percent_of_heat": 3.0}], "heat_capacity_weighted_anharmonic_linewidth_percent_of_frequency": 1.4, "cubic_forces_at_classical_thermal_displacements_percent_of_harmonic": 12, "four_phonon_percent_of_heat_carrying_phonons_scattering": 7, "tunnelling_percent_of_conductivity": 15}, "ground_state": {"method": "r²SCAN", "program": "dft", "energy_above_hull_meV_per_atom": 0, "magnetic_order": "none"}, "notes_on_the_results": {"notes": ["The direction of the lowest principal value lies 15° from c.", "The conductivity would be 7% higher without four-phonon scattering, and unchanged in the relaxation-time approximation.", "Our own correction for the longest sound waves, which phono3py's mesh samples poorly, gives 18% of the conductivity.", "The grains' walls are taken to scatter every phonon. The conductivity in grains includes 0.58 W/(m K) of tunnelling, which was calculated again with the walls' scattering added to the modes' widths. The values by axis within one grain include tunnelling.", "Tunnelling isn't calculated again for the mean values without four-phonon scattering and with one isotope of each element, but is held at 0.58 W/(m K).", "By the fitted force constants, the lowest optical mode at Γ is 84 cm⁻¹, with 73% of its kinetic energy on Sr; and the lowest mode of the waves that double the cell, at q = (0, 0, 1/2), is 54 cm⁻¹, moving the atoms mostly along a, with 39% of its kinetic energy on Sr, 25% on P and 19% on N. A mode can be low because its atoms are heavy, so these shares needn't show which atom is held most loosely.", "A separate calculation of its harmonic spectrum, by frozen waves, found no imaginary mode at its own wavevectors."]}, "run_times": {"this_property": ["Drawing of randomly displaced supercells: 7 s on 4 vCPUs (AMD EPYC).", "r²SCAN single point, 74 runs: from 8 s (144 atoms, 2 k-points) to 79 s (240 atoms, 6 k-points) on 16 vCPUs (AMD EPYC), summing to 27 min.", "r²SCAN DFPT permittivity and Born charges with their ground state (48 atoms, 18 k-points, further k-points of its own for the field's response): 35 s on 16 vCPUs (AMD EPYC).", "phono3py and FourPhonon, phonon Boltzmann transport with three-phonon scattering and randomly sampled four-phonon processes, after a fit of force constants to given forces (48 atoms, 105 three-phonon q-points): 26 min on 16 vCPUs (AMD EPYC).", "Together these used 14 vCPU-hours."]}}